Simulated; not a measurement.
{"formula": "Mg2AlGe", "space_group": "P2_1/m", "property": "optical response and colour of a metal", "method": {"name": "r²SCAN", "program": "dft", "known_error": "In our tests on 21 metals, its reflectance near 633 nm missed the measured one by 4 percentage points in the median, but by 19 to 28 in copper, TiN and AuAl₂, and in an earlier test by 38 in VN."}, "notes": ["The spectrum is that of independent particles, without local fields or spin–orbit coupling. The free electrons' damping isn't calculated, but taken as 0.1 eV. The transitions between bands are smeared by 0.1 eV, and their lifetimes, which would smooth peaks and dips, are left out.", "A reflectance is a flat surface's at normal incidence, and the colour is that of its mirror reflection in daylight. They and ε are means over polarisations. The film is free-standing and has that mean ε, and the sunlight is AM1.5G. The sphere is far smaller than the wavelength, and a value for a range is a mean over photon energy.", "The lowest plasmon is taken as the first energy at which ε₁ rises through zero with an ε₂ under 2, or under 5 if that zero is sharp. The strongest peak of energy loss can lie far higher. Over 8 eV ε₁ often grazes zero, so the plasmon can be many eV wide, and another zero could have counted. Its energy hasn't been tested against measurement."], "caution": "The crystal's structure or ground state is in some doubt; see the notes after the results.", "structure": {"cell": {"a": 5.785, "b": 3.952, "c": 6.861, "beta": 100.72}, "sites": [["Mg", "2e", 0.107, 0.25, 0.3715], ["Mg", "2e", 0.7098, 0.25, 0.9125], ["Al", "2e", 0.5897, 0.25, 0.3682], ["Ge", "2e", 0.2005, 0.25, 0.7944]], "relaxed_in": "r²SCAN", "starting_structure": "a guess, made by putting other elements into a known structure and scaling its cell"}, "values": {"unscreened_plasma_energy_of_free_electrons_eV": 4.69, "least_unscreened_plasma_energy_over_polarisations_eV": 3.49, "polarisation_of_plasmon_and_onset": "in the direction in which the crystal conducts best", "lowest_plasmon_eV": 14.26, "interband_onset_eV": null, "reflectance_percent": {"450 nm": 70, "550 nm": 66, "633 nm": 65, "650 nm": 64}, "permittivity_at_633_nm": {"ε1": 1.8, "ε2": 44}, "interband_ε2": {"0.5 eV": 28, "0.75 eV": 33, "1 eV": 32, "1.25 eV": 34, "1.5 eV": 37, "2 eV": 44, "3 eV": 20, "5 eV": 4.2}, "colour_CIELAB": {"L*": 85, "a*": 0, "b*": -3, "C*": 3}, "sunlight_absorbed_by_an_opaque_piece_percent": 36, "daylight_through_a_10_nm_film_percent": 9, "width_of_hyperbolic_range_eV": 0.0, "absorption_of_a_small_sphere_in_water_um2_per_um3": {"400 to 700 nm": 7.6, "700 to 1350 nm": 3.4}, "mean_interband_ε2_from_800_to_2500_nm": 33}, "ground_state": {"method": "r²SCAN", "program": "dft", "energy_above_hull_meV_per_atom": 172, "magnetic_order": "none"}, "notes_on_the_results": {"notes": ["The free electrons' plasma energy is 4.69 eV (5.5 along b, 4.9 at 30° from c and 3.5 at 19° from a). The plasmon is given for light polarised in the direction in which the crystal conducts best. That polarisation's ε₁ first rises through zero at 0.90 eV, but with an ε₂ of 34 that is too damped to count as a plasmon. The lowest zero that is sharp, or has little loss, is the plasmon at 14.26 eV.", "Up to 8 eV, the mean ε₂ of the transitions between bands has a local peak of 44 at 1.9 eV. For light polarised in the direction in which the crystal conducts best, the ε₂ of the transitions between bands is already over 1 at 0.3 eV, the lowest energy that is looked at, so no onset is given. A clear window, in which it stays under 1 just above the plasmon, is looked for only where the plasmon lies under 5 eV.", "At 633 nm, by axis, ε is −3.7 + 58i at 30° from c, 2.3 + 35i at 41° from a and 6.8 + 40i along b. Depending on the polarisation, the reflectance runs from 61 to 70%, a contrast of 9 points.", "The absorption of a small sphere of it in water has no strong, clear peak between 0.5 and 5 eV, but rises to 60 μm² per μm³ by 5 eV. The sphere's plasmon needs ε₁ near −3.5 and a small ε₂.", "From 0.41 eV to 0.97 eV, ε₁ is negative for one polarisation and positive for another, and that is the widest of several such stretches. But to count as hyperbolic it has to be larger in size than ε₂ in both, and no such range is 0.05 eV wide. Within that stretch it comes nearest at 0.52 eV, where ε is −67 + 33i along b and 18 + 59i at 27° from a.", "The remaining notes are on the crystal's structure and ground state.", "The crystal's relaxation moved far from the starting structure."]}, "run_times": {"this_property": ["r²SCAN single point with independent-particle optics (8 atoms, 392 k-points, 196-point k-mesh for the optics, 83 bands, k·p interpolation between the k-points): 45 s on 4 vCPUs (AMD EPYC)."]}}